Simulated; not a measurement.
{"property": "binding energies and charge levels of a defect pair", "host": "zinc-blende GaAs", "formula": "GaAs", "space_group": "F-43m", "defect": "Mg on a site of Ga next to a vacancy of As", "symbol": "Mg_Ga–v_As", "method": "The defects' values and the gaps are calculated by DFT, and not measured. The main ones are the hybrid HSE06's, with r²SCAN's beside them where those were obtained. The program is the DFT code, a plane-wave PAW code, at 420 eV, with one mean-value k-point in each supercell. In every functional the cell is held at r²SCAN's lattice, and the host's sites and the distances between them are r²SCAN's. At each charge r²SCAN relaxed many starts in the small cell (sites, bonds made or broken, spins and random moves), and the best of those in the main cell. HSE06 then relaxed the best few at the charges that might be stable, with further starts where a carrier might settle on one atom. In the main cell the lowest states' energies add r²SCAN's change from that k-point to a 2×2×2 mesh. Charged cells have Kumagai and Oba's correction (Phys. Rev. B 89, 195205), by our own code, with the static permittivity. Band edges are the perfect crystal's in the same functional, a hybrid's from a coarse mesh plus r²SCAN's change to a fine one, and they aren't shifted to the measured gap. As a check of the size, r²SCAN's lowest structures were relaxed again in the large cell. There is no spin–orbit coupling, dispersion term or vibrational energy. Each run's spin is collinear and fixed. Open shells with no net spin were tried only on dangling bonds in a covalent crystal, or where some moments had turned over by themselves. Holes on separate anions were mostly tried only with parallel spins, so their net spin is undecided.", "known_error": "Against 60 measured levels of pairs, most of them in Si and none a deep one in an oxide, this method's HSE06 missed by 0.09 eV on average and by at most 0.42, so close levels or spins may be in the wrong order, and 14 of the 60 came out metastable or at or beyond a band's edge. Against 18 measured binding energies HSE06 missed by 0.21 eV on average and by at most 0.74, nearly always binding too strongly. Other functionals' values weren't checked against measurements. Levels in wide-gap oxides and nitrides are probably less sure, since they move with the share of exact exchange. The large cell moved about 95% of r²SCAN's levels and bindings by 0.09 eV or less, though it tends to move a layered host's further. Searching 61 defects again, with three times the random moves, found a lower state in HSE06 for 5 of them, by 0.2 to 0.5 eV, and at 7 of 183 stable charges.", "definitions": "The two parts are nearest neighbours of their kinds of site, and an interstitial lies beside its partner or on an atom beside it. A binding energy is the separate parts' energy less the pair's, so it's positive where they attract. At a fixed charge the parts share it in the cheapest way that their counted states allow, which may leave a hole (h⁺) or an electron (e⁻) to the crystal. At a given Fermi level each has its own stable charge, and electrons come and go at that level. A neutral defect is the lowest of its neutral state and its charged ones with their carriers given to the crystal, at the band's edge or self-trapped. Each charge has the lowest sites, shape and spin that were found for it, so a level may join states on unlike sites. Levels are thermodynamic. Stable charges, structures and unlabelled values are HSE06's. A level at or just beyond an edge is of a localised state, and may lie inside the real gap, above all where HSE06's is too narrow. Another functional's values are for the same charges, from its own valence band, and may lie outside its own gap. They're left out where no such state was obtained in it, or its lowest isn't counted. A state isn't counted if a carrier has over 30% of its weight spread on the far half of the atoms, so shallow, hydrogen-like levels are missing, and such a donor or acceptor shows as charged across the gap. Nor is one in which the host breaks down at an extreme charge, by joining its anions with more holes than the parts bring or by further atoms leaving their sites, though most that have a milder charge's shape do count, as do most pairs with v_O at +2. Such states weren't searched in full. A state's energy is its cell's less the perfect cell's, with its electrons exchanged at the valence band's top and no reservoir for its atoms. Its nearest atoms are in Å from its middle. An atom's moment is the spin in its share of the cell, which can be a neighbour's dangling bond's. A small v is a vacancy.", "notes_with_values_in_HSE06_unless_they_name_another_method": ["Some of these results are doubtful; see the notes after them."], "band_gap_eV": {"HSE06": 1.35, "r2SCAN": 0.96}, "binding_energies": {"at_fixed_charge": [{"reaction": "Mg_Ga(-1) + v_As(+3) → Mg_Ga–v_As(+2)", "binding_eV": {"HSE06": 1.11, "r2SCAN": 1.07, "r2SCAN_in_the_large_cell": 1.05}}, {"reaction": "Mg_Ga(-1) + v_As(+1) → Mg_Ga–v_As(0)", "binding_eV": {"HSE06": 0.91, "r2SCAN": 0.88, "r2SCAN_in_the_large_cell": 0.88}}, {"reaction": "Mg_Ga(-1) + v_As(0) → Mg_Ga–v_As(-1)", "binding_eV": {"HSE06": 0.82, "r2SCAN": 0.8, "r2SCAN_in_the_large_cell": 0.8}}, {"reaction": "Mg_Ga(-1) + v_As(-1) → Mg_Ga–v_As(-2)", "binding_eV": {"HSE06": 0.36, "r2SCAN": 0.35, "r2SCAN_in_the_large_cell": 0.35}}], "by_fermi_level_in_HSE06": [{"fermi_level": "the valence band's top", "reaction": "Mg_Ga(-1) + v_As(+3) → Mg_Ga–v_As(+2)", "binding_eV": {"HSE06": 1.11}}, {"fermi_level": "mid-gap", "reaction": "Mg_Ga(-1) + v_As(+1) → Mg_Ga–v_As(0)", "binding_eV": {"HSE06": 0.91}}, {"fermi_level": "the conduction band's bottom", "reaction": "Mg_Ga(-1) + v_As(-1) → Mg_Ga–v_As(-2)", "binding_eV": {"HSE06": 0.36}}], "between_neutral_defects_in_HSE06": {"binding_eV": {"HSE06": 1.86}, "with_their_carriers_in_the_crystal": ["Mg_Ga(-1)"]}}, "stable_charges_in_HSE06": [2, 0, -1, -2], "charge_transition_levels": [{"transition": "(+2/0)", "above_valence_band_eV": {"HSE06": 0.17, "r2SCAN": -0.06, "r2SCAN_in_the_large_cell": -0.06}, "below_conduction_band_in_HSE06_eV": 1.18}, {"transition": "(0/-1)", "above_valence_band_eV": {"HSE06": 1.04, "r2SCAN": 0.76, "r2SCAN_in_the_large_cell": 0.76}, "below_conduction_band_in_HSE06_eV": 0.31}, {"transition": "(-1/-2)", "above_valence_band_eV": {"HSE06": 1.06, "r2SCAN": 0.87, "r2SCAN_in_the_large_cell": 0.87}, "below_conduction_band_in_HSE06_eV": 0.29}], "levels_of_metastable_charges_between": [{"transition": "(+2/+1)", "above_valence_band_eV": {"HSE06": 0.34, "r2SCAN": 0.06}, "below_conduction_band_in_HSE06_eV": 1.01}, {"transition": "(+1/0)", "above_valence_band_eV": {"HSE06": 0.0, "r2SCAN": -0.19}, "below_conduction_band_in_HSE06_eV": 1.35}], "parts_alone": {"Mg_Ga": {"stable_charges_in_HSE06": [-1], "charge_transition_levels": []}, "v_As": {"stable_charges_in_HSE06": [3, 1, -1], "charge_transition_levels": [{"transition": "(+3/+1)", "above_valence_band_eV": {"HSE06": 0.07, "r2SCAN": -0.16, "r2SCAN_in_the_large_cell": -0.15}, "below_conduction_band_in_HSE06_eV": 1.28}, {"transition": "(+1/-1)", "above_valence_band_eV": {"HSE06": 0.78, "r2SCAN": 0.56, "r2SCAN_in_the_large_cell": 0.55}, "below_conduction_band_in_HSE06_eV": 0.57}], "levels_of_metastable_charges_between": [{"transition": "(+3/+2)", "above_valence_band_eV": {"HSE06": 0.24, "r2SCAN": -0.03, "r2SCAN_in_the_large_cell": -0.03}, "below_conduction_band_in_HSE06_eV": 1.11}, {"transition": "(+1/0)", "above_valence_band_eV": {"HSE06": 0.95, "r2SCAN": 0.68, "r2SCAN_in_the_large_cell": 0.68}, "below_conduction_band_in_HSE06_eV": 0.4}, {"transition": "(0/-1)", "above_valence_band_eV": {"HSE06": 0.61, "r2SCAN": 0.43, "r2SCAN_in_the_large_cell": 0.41}, "below_conduction_band_in_HSE06_eV": 0.74}]}}, "states": [{"method": "HSE06, with r²SCAN's change to the finer mesh in its energy", "charge": 2, "stable_for_fermi_levels_eV": [0.0, 0.17], "net_spin_μB": 0, "structure": "One Mg lies 0.31 Å from a 4-fold site of Ga, with 3 As at 2.49 Å. A 4-fold site of As is empty, 2.77 Å from the Mg.", "energy_eV": {"HSE06": 6719.107}, "of_which_Kumagai_Oba_correction_eV": 0.194, "nearest_atoms": ["Mg 0.80 -0.80 0.80", "As 2.08 0.91 2.08", "As 2.08 -2.08 -0.91", "As -0.91 -2.08 2.08", "Ga -2.52 2.52 0.95", "Ga 0.95 2.52 -2.52", "Ga -2.52 -0.95 -2.52"]}, {"method": "HSE06, with r²SCAN's change to the finer mesh in its energy", "charge": 1, "stable_for_fermi_levels_eV": null, "net_spin_μB": 1, "structure": "One Mg lies on a 4-fold site of Ga, with 3 As at 2.55 Å. A 4-fold site of As is empty, 2.24 Å from the Mg. Its largest moments, in μB, are 0.19 on Ga, 0.18 on Ga, 0.17 on Ga and 0.15 on Mg.", "energy_eV": {"HSE06": 6719.444}, "of_which_Kumagai_Oba_correction_eV": 0.009}, {"method": "HSE06, with r²SCAN's change to the finer mesh in its energy", "charge": 0, "stable_for_fermi_levels_eV": [0.17, 1.04], "net_spin_μB": 0, "structure": "One Mg lies 0.53 Å from a 4-fold site of Ga, with 3 As at 2.60 to 2.64 Å and 1 Ga at 3.15 Å. A 4-fold site of As is empty, 1.93 Å from the Mg.", "energy_eV": {"HSE06": 6719.444}, "of_which_Kumagai_Oba_correction_eV": 0, "nearest_atoms": ["Mg -0.54 0.54 0.59", "Ga 1.69 -1.69 0.57", "As -2.25 -0.55 2.21", "As 0.56 2.25 2.21", "Ga -0.96 -2.08 -2.07", "Ga 2.08 0.96 -2.07", "As -2.21 2.21 -0.57"], "next_state_found": {"method": "HSE06, with r²SCAN's change to the finer mesh in its energy", "higher_by_eV": {"HSE06": 0.04}, "net_spin_μB": 0, "structure": "One Mg lies 0.52 Å from a 4-fold site of Ga, with 3 As at 2.61 Å. A 4-fold site of As is empty, 1.93 Å from the Mg."}}, {"method": "HSE06, with r²SCAN's change to the finer mesh in its energy", "charge": -1, "stable_for_fermi_levels_eV": [1.04, 1.06], "net_spin_μB": 1, "structure": "One Mg lies 0.62 Å from a 4-fold site of Ga, with 3 As at 2.63 to 2.65 Å and 3 Ga at 3.29 Å. A 4-fold site of As is empty, 1.84 Å from the Mg. Its largest moments, in μB, are 0.35 on Ga.", "energy_eV": {"HSE06": 6720.482}, "of_which_Kumagai_Oba_correction_eV": 0.16, "nearest_atoms": ["Mg 0.55 0.52 -0.52", "Ga -1.92 0.67 1.65", "Ga -1.92 -1.65 -0.67", "Ga 0.84 -1.80 1.80", "As 2.23 2.24 0.53", "As 2.23 -0.53 -2.24", "As -0.54 2.23 -2.23"]}, {"method": "HSE06, with r²SCAN's change to the finer mesh in its energy", "charge": -2, "stable_for_fermi_levels_eV": [1.06, 1.35], "net_spin_μB": 0, "structure": "One Mg lies 0.64 Å from a 4-fold site of Ga, with 3 As at 2.60 to 2.71 Å and 2 Ga at 2.89 to 3.31 Å. A 4-fold site of As is empty, 1.85 Å from the Mg. Of the host's other atoms, these have drawn together: Ga–Ga from 4.01 to 2.81 Å.", "energy_eV": {"HSE06": 6721.542}, "of_which_Kumagai_Oba_correction_eV": 0.482, "nearest_atoms": ["Mg 0.49 0.50 -0.61", "Ga -1.44 0.49 2.08", "Ga -1.58 -1.51 -0.76", "Ga 0.57 -1.48 2.12", "As -0.50 2.29 -2.22", "As 2.29 -0.51 -2.21", "As 2.22 2.21 0.59"], "next_state_found": {"method": "HSE06, with r²SCAN's change to the finer mesh in its energy", "higher_by_eV": {"HSE06": 0.13}, "net_spin_μB": 2, "structure": "One Mg lies 0.82 Å from a 4-fold site of Ga, with 3 As at 2.69 to 2.70 Å and 3 Ga at 3.05 to 3.07 Å. A 4-fold site of As is empty, 1.64 Å from the Mg. Its largest moments, in μB, are 0.29 on Ga, 0.29 on Ga, 0.29 on Ga and 0.11 on Mg."}}, {"method": "HSE06, with r²SCAN's change to the finer mesh in its energy", "charge": -3, "stable_for_fermi_levels_eV": null, "net_spin_μB": 1, "structure": "One Mg lies 0.86 Å from a 4-fold site of Ga, with 3 As at 2.70 to 2.73 Å and 3 Ga at 2.83 to 2.97 Å. A 4-fold site of As is empty, 1.60 Å from the Mg. Its largest moments, in μB, are 0.19 on Ga and 0.19 on Ga.", "energy_eV": {"HSE06": 6723.146}, "of_which_Kumagai_Oba_correction_eV": 0.967}, {"method": "HSE06, with r²SCAN's change to the finer mesh in its energy", "charge": -4, "stable_for_fermi_levels_eV": null, "net_spin_μB": 0, "structure": "One Mg lies 0.89 Å from a 4-fold site of Ga, with 3 As at 2.71 to 2.73 Å and 3 Ga at 2.80 to 2.83 Å. A 4-fold site of As is empty, 1.56 Å from the Mg.", "energy_eV": {"HSE06": 6724.869}, "of_which_Kumagai_Oba_correction_eV": 1.608}], "search": {"charges_tried": [-4, -3, -2, -1, 0, 1, 2, 3, 4], "r2SCAN_relaxations_in_the_small_cell": 385, "r2SCAN_relaxations_in_the_main_cell": 82, "HSE06_relaxations": 25}, "host_crystal": {"lattice": "relaxed in r²SCAN", "primitive_cell_Å": ["2.8335 -2.8335 0.0000", "-2.8335 0.0000 -2.8333", "2.8335 2.8335 0.0000"], "atoms_Å": ["Ga 0.0000 0.0000 0.0000", "As 1.4167 -1.4167 -1.4167"], "static_permittivity_in_r2SCAN_xx_yy_zz": [13.6, 13.6, 13.6], "supercells": {"small": {"atoms": 64, "nearest_image_Å": 11.3}, "main": {"atoms": 216, "nearest_image_Å": 17.0, "matrix": [[3, 6, 3], [3, 0, 3], [3, 0, -3]], "k_point": [0.23, -0.23, -0.25]}, "large": {"atoms": 440, "nearest_image_Å": 23.7}}}, "notes_on_the_results": {"notes_with_values_in_HSE06_unless_they_name_another_method": ["In r²SCAN, at some Fermi levels, the atoms of v_As are lower as another defect of charge -3, which isn't counted. There: One Ga lies on a 4-fold site of As, with 3 Ga at 2.39 to 2.40 Å. A 4-fold site of Ga is empty, 2.54 Å from the Ga."]}, "run_times": ["search of many r²SCAN relaxations, four at a time, in the small cell, 14 runs (63 to 64 atoms): 618 to 2,413 s each on 16 vCPUs (AMD EPYC).", "r²SCAN relaxation, in the main cell: 72 s on 32 vCPUs (AMD EPYC).", "r²SCAN relaxation, in the main cell, 83 runs: 7 to 22 s each on one H100.", "HSE06 band edges, in the primitive cell (2 atoms): 15 s on 32 vCPUs (AMD EPYC).", "r²SCAN band edges, in the primitive cell, 2 runs (2 atoms): 6 to 25 s each on 32 vCPUs (AMD EPYC).", "HSE06 relaxation, in the main cell, 26 runs: 16 to 76 s each on one H100.", "r²SCAN single point, in the main cell on 2×2×2 k-points: 273 s on 32 vCPUs (AMD EPYC).", "r²SCAN single point, in the main cell on 2×2×2 k-points, 31 runs: 11 to 22 s each on one H100.", "r²SCAN single point, in the main cell, 13 runs: 5 to 8 s each on one H100.", "r²SCAN relaxation, in the large cell, 5 runs: 14 to 34 s each on one H100."]}